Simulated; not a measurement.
{"formula": "RuAl2", "space_group": "Fddd", "property": "point defect", "of": {"defect": "interstitial H"}, "method": {"name": "HSE06 supercell at one k-point, with the atoms held where r²SCAN left them after a search in PBEsol, and corrected for its size", "program": "VASP 6.6.1, with our DFT code for the band gap and the permittivities, and pydefect 0.10.1 for the correction", "known_error": "Hydrogen's levels were 0.09 eV from measured ones on average in eight semiconductors."}, "notes": ["Charges from +1 to −1 were calculated, in a supercell of 72 atoms whose images lie 9.9 Å apart. There, at one mean-value k-point, away from Γ, VASP relaxed twelve defect structures with PBEsol, and then, with r²SCAN, the best at each charge that the defect held. A relaxation stops, often at its first step in the second functional, once it is predicted to gain under 4 meV more in the first or 8 meV in the second, and that gain is counted. One that runs out of steps may have up to 50 meV left. The size correction (after Kumagai and Oba) uses a static permittivity of 31 to 59 by axis.", "This method can miss carriers that trap themselves on low-spin Co in its oxides, so it may miss one on Ru here, and a shallow level may in truth be deep.", "Only the nearest neighbours are listed, so longer bonds may be left out.", "A shallow level's depth isn't the hybrid's own, since the model takes its mass and permittivity from the study in r²SCAN.", "The remaining notes are on the crystal's structure and ground state.", "In an intermetallic compound, boride, carbide or silicide of a transition metal, the gap in r²SCAN can be too wide as well as too narrow."], "caution": "Some of these results are doubtful; see the notes after them.", "structure": {"origin_choice": 2, "cell": {"a": 4.707, "b": 7.979, "c": 8.783}, "sites": [["Ru", "8a", 0.125, 0.125, 0.125], ["Al", "16f", 0.125, 0.454, 0.125]], "relaxed_in": "r²SCAN", "starting_structure": "a calculated one from the Materials Project"}, "values": {"host_band_gap_eV": 0.59, "stable_charges": [1, 0], "transition_levels": [{"charges": "+1/0", "above_valence_band_eV": 0.58, "below_conduction_band_eV": 0.01, "kind": "shallow donor"}]}, "ground_state": {"method": "r²SCAN", "program": "our DFT code", "energy_above_hull_meV_per_atom": 0, "magnetic_order": "none"}, "notes_on_the_results": {"notes": ["VASP then ran HSE06 on two of the defect's structures and on the perfect cell, with the atoms held. Those are the states that were stable in r²SCAN or might become so, and the hybrid hasn't tested any other charge. The valence-band top is the perfect cell's highest level, moved by r²SCAN's step from its k-point to the true top, and the gap of 0.6 eV is HSE06's by our DFT code.", "As the Fermi level rises through the gap, the defect's charge goes from +1 to 0. (+1/0) is shallow: no deeper state of its electron was found, and a hydrogen-like model with a calculated band mass of 1.5 free-electron masses binds it by roughly 0.011 eV. No negative state was found to be stable in the gap.", "Counting from the valence-band top, the study from r²SCAN's energies, in the same gap, has (+1/0) shallow, about 0.011 eV from the conduction-band bottom by a hydrogen-like model.", "At a charge of +1, it has 2 Ru at 1.75 to 1.78 Å and 2 Al at 1.84 to 1.87 Å.", "In HSE06 some of the charge is in a band at a charge of 0, so that state is left out.", "These further numbers aren't settled. A state at a charge of 0 isn't counted, since some of the charge is in a band. If it is counted, then by HSE06's own states, at +1 and 0, (+1/0) lies 0.06 eV inside the conduction band. The energy of so spread an electron depends on the cell. At its one k-point, the perfect crystal's lowest empty level lies 0.31 eV above the conduction-band bottom, and the electron gains up to 0.13 eV by exchange with itself."]}, "run_times": {"this_property": ["Our DFT code, r²SCAN single point (6 atoms, 5×5×5 k-mesh): 5 s on 4 vCPUs (AMD EPYC).", "Our DFT code, HSE06 single point with band energies (6 atoms, 180 k-points, bands at 7 k-points): 73 s on 16 vCPUs (AMD EPYC).", "Our DFT code, r²SCAN single point with band energies (6 atoms, 256 k-points, bands at 4 k-points): 7 s on 4 vCPUs (AMD EPYC).", "Our DFT code, r²SCAN DFPT Γ-point phonons, permittivity and Born charges with their ground state (6 atoms, 256 k-points, further k-points of its own for the field's response): 17 s on 16 vCPUs (AMD EPYC).", "pydefect, finite-size charge corrections, 13 runs: 2 to 3 s each on 4 vCPUs (AMD EPYC), summing to 34 s.", "Its runs, timed or not, include those on the perfect crystal, and the semilocal search for the defect's structures."]}}